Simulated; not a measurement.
{"formula": "HgCd3F8", "space_group": "Pm-3m", "property": "band gap", "method": {"name": "HSE06, without phonons or spin–orbit coupling, but for the values that name the coupling", "program": "dft"}, "notes": ["The change that spin–orbit coupling makes to the gap is from HSE06 made self-consistent with it."], "structure": {"cell": {"a": 5.429}, "sites": [["Hg", "1a", 0, 0, 0], ["Cd", "3c", 0, 0.5, 0.5], ["F", "8g", 0.2539, 0.2539, 0.2539]], "relaxed_in": "r²SCAN", "starting_structure": "a calculated one from the Alexandria database"}, "values": {"band_gap_eV": 4.19, "gap_type": "indirect", "valence_top_at": "X", "conduction_bottom_at": "Γ", "least_direct_gap_eV": 4.31, "least_direct_gap_at": "Γ", "band_gap_with_spin_orbit_eV": 4.03, "gap_type_with_spin_orbit": "direct, or nearly so", "least_direct_gap_with_spin_orbit_eV": 4.03}, "ground_state": {"method": "r²SCAN", "program": "dft", "energy_above_hull_meV_per_atom": 2, "band_gap_eV": 2.8, "band_gap_with_spin_orbit_eV": 2.62, "magnetic_order": "none"}, "notes_on_the_results": {"on_the_method": {"known_error": "In our tests on ten ionic halides to which it gave 4 to 6 eV, HSE06 was 1.1 to 2.6 eV narrower than the measured band gap."}}, "run_times": {"this_property": ["HSE06 single point with band energies, 2 runs (12 atoms): 9 s (3×3×3 k-mesh, bands at 1 k-point) and 21 s (54 k-points, bands at 2 k-points) on 16 vCPUs (Intel Xeon).", "HSE06+SOC single point with band energies (12 atoms, 3×3×3 k-mesh, bands at 1 k-point): 68 s on 16 vCPUs (Intel Xeon).", "Together these used 26 vCPU-minutes."]}}